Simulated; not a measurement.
{"title": "On MgF₂(110), HCOOH hands one HCOO to one Mg atom, and leaves with one of the surface's halogen atoms", "sort": "barrier of a ligand exchange", "process": "A model of a step in thermal atomic layer etching. Materials and reagents are varied systematically, so this pair needn't be a known or workable etch.", "equation": "F* + HCOOH → HCOO* + HF", "notation": "A star marks what is bound to the surface. Each gas is the one written molecule, though some would condense or form dimers, as those of Al and Ga do strongly.", "surface": "MgF₂(110). The reacting atom is one of the top Mg atoms, chosen for its low coordination. It starts with 5 F as neighbours, of which no F is terminal. Only paths that hand the ligand to that atom were searched.", "series": [{"series": "On fluorides and fluorinated surfaces, HCOOH hands one HCOO to a metal atom, and leaves with one of the surface's halogen atoms", "what_changes": "the surface", "here": "MgF₂(110)"}, {"series": "On the (110) face of a rutile difluoride, HCOOH hands one HCOO to a metal atom, and leaves with one of the surface's halogen atoms", "what_changes": "the compound", "here": "MgF₂"}, {"series": "On MgF₂(110), HL hands one L to one Mg atom, and leaves with one of the surface's halogen atoms", "what_changes": "the ligand L", "here": "HCOO"}], "method": {"slab": "The slab was cut from the crystal, at r²SCAN+rVV10's lattice, as a stoichiometric and nonpolar one whose ending the learned potential PET-MAD chose. Both its sides were relaxed in r²SCAN+rVV10 before its lowest atoms were held. For this record DFT relaxed all but the 40 held atoms of the slab's 144 (Mg₄₈F₉₆), in a periodic cell of 13.02 by 13.78 Å at 62° (1.58 nm²) that is 25 Å high.", "dft": "Plane-wave PAW DFT, with a cutoff of 570 eV (around which the plane waves fade out), the Γ point alone, Gaussian smearing of 0.02 eV and a dipole correction. Each gas is one molecule in a box, at the same cutoff. Structures were converged on r²SCAN+rVV10's own forces, to 0.03 eV/Å unless a doubt says otherwise, by our optimiser, in which a learned potential only chooses the next point. Each energy is then a single point with a search for lower electronic states, magnetic ones included. The values in HSE06-D3(BJ), rev-vdW-DF2, RPBE and ωB97M-V are such single points on r²SCAN+rVV10's structures, and not those methods' own minima or saddles. RPBE has no dispersion term, so can put a state that dispersion binds, as it does a large adsorbed molecule, far too high.", "search": "Paths were searched with the potential PET-MAD (PET-MAD-S 1.6, learned from r²SCAN without spin), with D3(BJ) added. From 32 choices of reacting atoms it relaxed 160 poses with the bonds half made, tried to climb from 32 of them to saddles, and drove the bonds from 20 other starts, and found 16 paths, repeats included. The choices were of these sorts: H goes to a bridging F that isn't bonded to that Mg atom; H goes to a bridging F of the same Mg atom. 2 of the lowest paths were then tried in DFT. The record gives one that runs downhill from the gas if there is one, and otherwise the lowest, preferring those without side reactions. Each saddle has a negative curvature in DFT, and was followed down on both sides. A lower path, or another reaction altogether, may exist. Any barrier between the gas and the path's start wasn't searched for in DFT. Where a path's products lie above its saddle, it was ranked mostly by their energy in the potential. The potential also searched for deeper bound states, from about 30 starts in which the ligand had already passed. In r²SCAN+rVV10, none had a rise to the products over 0.1 eV above the path's largest.", "zero_point_terms": "They are harmonic, from the vibrations of 14 atoms at and around the reacting bonds, with all the others held.", "warnings": "The optimiser's points go through the program's interface for dynamics, which can warn of a trajectory's energy whenever the search jumps to an unrelated structure. A real change of electronic state at a given structure shows against its single point, and is then listed as a doubt."}, "known_errors": ["This sort missed our check against the temperatures at which chlorosilanes begin to exchange Cl for F on fluoride powders, which tests only an order. Over 14 cases, the path's highest point over the free reagent in r²SCAN+rVV10 put 16 of 22 like pairs (73%) in the measured order, where the mark was 75% and chance gives 50%. No other reagent or sort of surface was tested. Si(CH₃)₄, which doesn't react, lay above SiCl₄ on 5 of the 5 fluorides that have both values, where the mark was 5 of 6. No single step's measured barrier was found.", "A search with twice the effort and another seed led DFT to a highest saddle or a product over 0.1 eV lower in 8 of 28 repeated cases (by up to 1.19 eV), and to another sort of outcome in 3. On bare oxides alone, it found a lower one in 4 of 7. A finer k-mesh changed 14 cases' energies by 0.003 eV on average (0.4% of their mean size), and by at most 0.01.", "Molecules and crystals passed our check of the changes between like cases, against measured or tabulated enthalpies, which include the vibrations that these energies lack. r²SCAN+rVV10's mean errors, with their shares of the enthalpies' mean size, were 0.17 eV (5%) for 19 sublimations of halides, 0.10 eV (9%) for 13 gaseous dimers and adducts, 0.31 eV (33%) for 9 gas reactions that each exchange two to four F for Cl (half of it from InF₃ alone) and 0.33 eV (35%) for 4 reactions that form gaseous acetylacetonates. In the first two groups its values mostly lie above the enthalpies. On r²SCAN+rVV10's structures the four shares were 4, 8, 50 and 52% in HSE06-D3(BJ); 11, 10, 39 and 46% in rev-vdW-DF2; 43, 42, 41 and 53% in RPBE; 4, 5, 35 and 24% in ωB97M-V.", "Energies are electronic ones, extrapolated to no smearing, with no zero-point, thermal or entropy terms and no spin–orbit coupling. They hold for this slab and coverage, and the slab's size wasn't varied for this case."], "reacting_bonds": {"site_and_mechanism": "H goes to a bridging F that isn't bonded to that Mg atom", "bonds_to_form": ["O148–Mg47", "H145–F129"], "bonds_to_break": ["H145–O146"]}, "outcome": "One saddle was found on the path. The step's largest rise is from the path's end to the products apart.", "values": [{"quantity": "barrier", "definition": "The energy of the saddle less that of the path's start.", "eV": {"r²SCAN+rVV10": 1.2, "HSE06-D3(BJ)": 1.29, "rev-vdW-DF2": 1.22, "RPBE": 1.42, "ωB97M-V": 1.15}, "agreement": "The slab's 4 methods with dispersion span 0.14 eV, or 12% of r²SCAN+rVV10's value.", "zero_point_term_to_add_eV": {"r²SCAN+rVV10": -0.03}}, {"quantity": "saddle's energy from the gas", "definition": "The energy of the saddle less that of the reactants apart. It's negative where the saddle lies below the gas's level.", "eV": {"r²SCAN+rVV10": -0.37, "HSE06-D3(BJ)": -0.21, "rev-vdW-DF2": -0.18, "RPBE": 0.54, "ωB97M-V": -0.34}, "agreement": "The slab's 4 methods with dispersion agree on the sign, and span 0.19 eV, or 51% of r²SCAN+rVV10's value. RPBE, without dispersion, has the opposite sign to r²SCAN+rVV10.", "zero_point_term_to_add_eV": {"r²SCAN+rVV10": 0.03}}, {"quantity": "reverse barrier", "definition": "The energy of the saddle less that of the path's end.", "eV": {"r²SCAN+rVV10": 1.31, "HSE06-D3(BJ)": 1.31, "rev-vdW-DF2": 1.23, "RPBE": 1.17, "ωB97M-V": 1.26}, "agreement": "The slab's 4 methods with dispersion span 0.08 eV, or 6% of r²SCAN+rVV10's value.", "zero_point_term_to_add_eV": {"r²SCAN+rVV10": 0.0}}, {"quantity": "largest rise", "definition": "Each method's own largest rise from one state to a later one, between the reactants and the products, among the states that it calculated. In r²SCAN+rVV10 it's from the path's end to the products apart.", "eV": {"r²SCAN+rVV10": 1.29, "HSE06-D3(BJ)": 1.29, "rev-vdW-DF2": 1.22, "RPBE": 1.42, "ωB97M-V": 1.17}, "agreement": "The slab's 4 methods with dispersion span 0.12 eV, or 9% of r²SCAN+rVV10's value.", "zero_point_term_to_add_eV": {"r²SCAN+rVV10": -0.08}}, {"quantity": "adsorption energy", "definition": "The energy of the path's start less that of the reactants apart. It's negative where the gas binds, before it reacts. Only places near the reacting sites were searched.", "eV": {"r²SCAN+rVV10": -1.57, "HSE06-D3(BJ)": -1.5, "rev-vdW-DF2": -1.4, "RPBE": -0.88, "ωB97M-V": -1.49}, "agreement": "The slab's 4 methods with dispersion agree on the sign, and span 0.17 eV, or 11% of r²SCAN+rVV10's value. RPBE, without dispersion, has the same sign as r²SCAN+rVV10.", "zero_point_term_to_add_eV": {"r²SCAN+rVV10": 0.06}}, {"quantity": "reaction energy", "definition": "The energy of the products apart less that of the reactants apart. It's negative where the step releases energy. The surface after was relaxed from this path's end, and may not be in its lowest form.", "eV": {"r²SCAN+rVV10": -0.38, "HSE06-D3(BJ)": -0.38, "rev-vdW-DF2": -0.28, "RPBE": 0.1, "ωB97M-V": -0.42}, "agreement": "The slab's 4 methods with dispersion agree on the sign, and span 0.14 eV, or 37% of r²SCAN+rVV10's value. RPBE, without dispersion, has the opposite sign to r²SCAN+rVV10.", "zero_point_term_to_add_eV": {"r²SCAN+rVV10": -0.06}}, {"quantity": "reaction energy before anything leaves", "definition": "The energy of the path's end less that of the reactants apart.", "eV": {"r²SCAN+rVV10": -1.68, "HSE06-D3(BJ)": -1.52, "rev-vdW-DF2": -1.41, "RPBE": -0.63, "ωB97M-V": -1.6}, "agreement": "The slab's 4 methods with dispersion agree on the sign, and span 0.27 eV, or 16% of r²SCAN+rVV10's value. RPBE, without dispersion, has the same sign as r²SCAN+rVV10.", "zero_point_term_to_add_eV": {"r²SCAN+rVV10": 0.02}}, {"quantity": "desorption energy of what leaves", "definition": "The energy of the products apart less that of the path's end. It includes the surface's relaxation afterwards, and no barrier to it was searched for.", "eV": {"r²SCAN+rVV10": 1.29, "HSE06-D3(BJ)": 1.14, "rev-vdW-DF2": 1.13, "RPBE": 0.73, "ωB97M-V": 1.17}, "agreement": "The slab's 4 methods with dispersion agree on the sign, and span 0.16 eV, or 12% of r²SCAN+rVV10's value. RPBE, without dispersion, has the same sign as r²SCAN+rVV10.", "zero_point_term_to_add_eV": {"r²SCAN+rVV10": -0.08}}], "rate_constants": {"about": "log₁₀ of rates in s⁻¹ over one saddle at one site, by harmonic transition-state theory. Each takes its method's energies, and r²SCAN+rVV10's quantum vibrations of the atoms that the zero-point terms cover, with those under 50 cm⁻¹ raised to that. The spread is that of the methods with dispersion. It isn't the whole error, since tunnelling, other paths, anharmonic motion and the other atoms' entropy are left out. None is given where a barrier is too low for the theory, or from a molecule that the method binds by under 3kT. They haven't been checked against measurements, and aren't rates of growth or etching.", "tables": [{"of": "From the gas over the saddle. It's for a free site and an ideal gas at 1 Torr, and holds while adsorbed molecules mostly desorb again. None is given where they would mostly fill the site.", "rates": [{"celsius": 350, "log10_per_second": {"r²SCAN+rVV10": null, "HSE06-D3(BJ)": 1.9, "rev-vdW-DF2": 1.7, "RPBE": -4.1, "ωB97M-V": 3.0}}]}, {"of": "From the path's start over the saddle. The molecule can desorb instead, so this doesn't rank gases by how readily they react.", "rates": [{"celsius": 150, "log10_per_second": {"r²SCAN+rVV10": -1.6, "HSE06-D3(BJ)": -2.7, "rev-vdW-DF2": -1.8, "RPBE": -4.3, "ωB97M-V": -1.1}, "spread_in_decades": 1.6}, {"celsius": 250, "log10_per_second": {"r²SCAN+rVV10": 1.1, "HSE06-D3(BJ)": 0.2, "rev-vdW-DF2": 0.9, "RPBE": -1.1, "ωB97M-V": 1.5}, "spread_in_decades": 1.3}, {"celsius": 350, "log10_per_second": {"r²SCAN+rVV10": 2.9, "HSE06-D3(BJ)": 2.2, "rev-vdW-DF2": 2.8, "RPBE": 1.1, "ωB97M-V": 3.3}, "spread_in_decades": 1.1}]}, {"of": "Backwards from the path's end over the saddle. The molecule can desorb instead, so this doesn't rank gases by how readily they react.", "rates": [{"celsius": 150, "log10_per_second": {"r²SCAN+rVV10": -2.5, "HSE06-D3(BJ)": -2.6, "rev-vdW-DF2": -1.6, "RPBE": -0.9, "ωB97M-V": -2.0}, "spread_in_decades": 1.0}, {"celsius": 250, "log10_per_second": {"r²SCAN+rVV10": 0.5, "HSE06-D3(BJ)": 0.5, "rev-vdW-DF2": 1.2, "RPBE": 1.9, "ωB97M-V": 1.0}, "spread_in_decades": 0.7}, {"celsius": 350, "log10_per_second": {"r²SCAN+rVV10": 2.6, "HSE06-D3(BJ)": 2.6, "rev-vdW-DF2": 3.2, "RPBE": 3.7, "ωB97M-V": 3.0}, "spread_in_decades": 0.6}]}]}, "notes": ["Where two minima follow each other on the path, the saddle between them wasn't located. They can differ in conformation or in bonding.", "The potential also found a route to the products apart with no saddle, whose top it puts at -0.3 eV, so the gas may be able to leave without crossing this one."], "states": {"about": "All of these are r²SCAN+rVV10's, unless a key names another method. An atom's number is its place in the cell, and a bonded neighbour is any atom within about 1.3 times the sum of the covalent radii, which at a saddle can be a mere contact. Energies count from the surface before the step, with any arriving gas far away. An imaginary wavenumber is from DFT's curvature along a direction that the optimiser's model gave, so its size is a lower limit. Stiff vibrations are the harmonic ones above 1300 cm⁻¹, of the atoms around the reacting bonds alone. A slab's gap and edges are those of the whole thin slab at its k-points, surface states and underside included, so they aren't the material's own. Where a molecule has no bound empty level, its LUMO is a state of its box. The dipole is the whole cell's, and is positive where its positive end is on top.", "in_order": [{"state": "the surface before the step", "is": "a minimum", "bonded_neighbours_Å": {"Mg47": "F111 1.91, F96 1.96, F128 1.96, F121 1.96, F118 1.96", "F129": "Mg22 1.90, Mg20 1.90"}, "bader_charges_e": {"Mg47": 1.8, "F129": -0.89}, "gap_eV": {"r²SCAN+rVV10": 6.8, "HSE06-D3(BJ)": 8.13}, "band_edges_from_the_vacuum_eV": {"r²SCAN+rVV10": {"highest_filled": -9.2, "lowest_empty": -2.39}, "HSE06-D3(BJ)": {"highest_filled": -10.34, "lowest_empty": -2.21}}, "dipole_e_Å": 0.0}, {"state": "the arriving gas", "is": "a molecule of CH₂O₂", "lengths_Å": {"H145–O146": 0.97}, "stiff_vibrations_per_cm": [1302, 1403, 1809, 3031, 3710], "bonded_neighbours_Å": {"H145": "O146 0.97", "O146": "H145 0.97, C147 1.34", "O148": "C147 1.20"}, "bader_charges_e": {"H145": 0.59, "O146": -1.15, "O148": -1.21}, "homo_lumo_gap_eV": {"r²SCAN+rVV10": 6.06, "HSE06-D3(BJ)": 7.47}}, {"state": "the path's start", "is": "a minimum", "energy_eV": -1.57, "lengths_Å": {"O148–Mg47": 2.01, "H145–F129": 1.51, "H145–O146": 1.01}, "stiff_vibrations_per_cm": [1420, 1450, 1727, 2944, 3077], "bonded_neighbours_Å": {"Mg47": "F118 1.99, F121 1.99, F111 2.01, F128 2.01, F96 2.01, O148 2.01", "F129": "Mg22 1.96, Mg20 1.96", "H145": "O146 1.01", "O146": "H145 1.01, C147 1.29", "O148": "C147 1.22, Mg47 2.01"}, "bader_charges_e": {"Mg47": 1.8, "F129": -0.87, "H145": 0.68, "O146": -1.21, "O148": -1.31, "sum over the atoms from the gas": -0.01}, "gap_eV": {"r²SCAN+rVV10": 6.34, "HSE06-D3(BJ)": 7.51}, "dipole_e_Å": 0.36}, {"state": "intermediate 1", "is": "a minimum", "energy_eV": -1.48, "lengths_Å": {"O148–Mg47": 2.1, "H145–F129": 3.21, "H145–O146": 1.02}, "other_bonds_since_the_reactants": "Mg46–O146 formed"}, {"state": "the saddle", "is": "a saddle", "energy_eV": -0.37, "lengths_Å": {"O148–Mg47": 2.12, "H145–F129": 1.69, "H145–O146": 0.99}, "angles_deg": {"O146–H145–F129": 120}, "imaginary_wavenumber_per_cm": 83, "stiff_vibrations_per_cm": [1412, 1762, 3064, 3389], "bonded_neighbours_Å": {"Mg47": "F121 1.97, F118 1.98, F111 1.98, F128 2.02, F96 2.04, O148 2.12", "F129": "Mg42 2.01, Mg22 2.25", "H145": "O146 0.99", "O146": "H145 0.99, C147 1.32", "O148": "C147 1.21, Mg47 2.12"}, "bader_charges_e": {"Mg47": 1.79, "F129": -0.88, "H145": 0.68, "O146": -1.25, "O148": -1.25}, "gap_eV": {"r²SCAN+rVV10": 5.69, "HSE06-D3(BJ)": 7.34}, "dipole_e_Å": 0.65, "other_bonds_since_the_reactants": "Mg42–F129 formed, and Mg20–F129 parted"}, {"state": "intermediate 2", "is": "a minimum", "energy_eV": -1.32, "lengths_Å": {"O148–Mg47": 2.11, "H145–F129": 0.99, "H145–O146": 1.52}, "other_bonds_since_the_reactants": "Mg20–O146, Mg22–O146 and Mg42–F129 formed, and Mg20–F129 and Mg22–F129 parted"}, {"state": "the path's end", "is": "a minimum", "energy_eV": -1.68, "lengths_Å": {"O148–Mg47": 2.04, "H145–F129": 1.01, "H145–O146": 5.29}, "stiff_vibrations_per_cm": [1348, 1414, 1630, 2525, 3026], "bonded_neighbours_Å": {"Mg47": "F111 2.01, F118 2.01, F121 2.01, F128 2.01, F96 2.01, O148 2.04", "F129": "H145 1.01, Mg42 2.02", "H145": "F129 1.01", "O146": "C147 1.28, Mg20 2.08, Mg22 2.08", "O148": "C147 1.24, Mg47 2.04"}, "bader_charges_e": {"Mg47": 1.79, "F129": -0.8, "H145": 0.75, "O146": -1.39, "O148": -1.31}, "gap_eV": {"r²SCAN+rVV10": 6.11, "HSE06-D3(BJ)": 7.28}, "dipole_e_Å": 0.23, "other_bonds_since_the_reactants": "Mg20–O146, Mg22–O146 and Mg42–F129 formed, and Mg20–F129 and Mg22–F129 parted"}, {"state": "the surface after the step", "is": "a minimum", "lengths_Å": {"O148–Mg47": 2.04}, "stiff_vibrations_per_cm": [1341, 1420, 1635, 3023], "bonded_neighbours_Å": {"Mg47": "F121 2.00, F118 2.00, F111 2.01, F96 2.02, F128 2.02, O148 2.04", "O146": "C147 1.29, Mg22 2.08, Mg20 2.08", "O148": "C147 1.24, Mg47 2.04"}, "bader_charges_e": {"Mg47": 1.79, "O146": -1.39, "O148": -1.3}, "gap_eV": {"r²SCAN+rVV10": 6.06, "HSE06-D3(BJ)": 7.21}, "band_edges_from_the_vacuum_eV": {"r²SCAN+rVV10": {"highest_filled": -8.19, "lowest_empty": -2.13}, "HSE06-D3(BJ)": {"highest_filled": -9.15, "lowest_empty": -1.93}}, "dipole_e_Å": 0.22, "other_bonds_since_the_reactants": "Mg20–O146 and Mg22–O146 formed"}, {"state": "the leaving gas", "is": "a molecule of HF", "lengths_Å": {"H145–F129": 0.92}, "stiff_vibrations_per_cm": [4093], "bonded_neighbours_Å": {"F129": "H145 0.92", "H145": "F129 0.92"}, "bader_charges_e": {"F129": -0.72, "H145": 0.72}, "homo_lumo_gap_eV": {"r²SCAN+rVV10": 9.74, "HSE06-D3(BJ)": 10.74}}]}, "structures": {"about": "Positions in Å of the reacting groups and the atoms that hold them, with the vacuum along +z. The minima and saddles are r²SCAN+rVV10's. The slab is periodic in its plane, so two bonded atoms may be printed a cell apart.", "the path's start": "Mg20 0.00 1.49 13.86; Mg22 0.00 4.58 13.86; Mg42 -3.28 3.04 13.71; Mg47 3.26 3.04 13.88; F96 2.00 4.60 13.82; F111 3.25 3.04 11.87; F118 4.50 1.48 13.84; F121 4.50 4.59 13.84; F128 2.00 1.48 13.82; F129 0.05 3.04 15.07; H145 0.86 3.04 16.35; O146 1.39 3.04 17.21; C147 2.66 3.04 16.98; O148 3.21 3.04 15.89; H149 3.25 3.04 17.90", "the saddle": "Mg20 0.04 1.41 13.76; Mg22 -0.09 4.62 13.80; Mg42 -2.95 3.07 13.81; Mg47 3.32 3.03 13.85; F96 1.98 4.56 13.87; F111 3.27 3.04 11.87; F118 4.54 1.48 13.87; F121 4.52 4.60 13.87; F128 2.04 1.47 13.80; F129 -1.37 3.26 15.05; H145 -0.05 3.03 16.09; O146 0.85 2.87 15.71; C147 1.92 3.08 16.45; O148 3.02 3.05 15.95; H149 1.75 3.27 17.51", "the path's end": "Mg20 -0.04 1.48 13.82; Mg22 -0.04 4.60 13.82; Mg42 -3.34 3.04 13.83; Mg47 3.12 3.04 13.86; F96 1.95 4.65 13.63; F111 3.28 3.04 11.87; F118 4.44 1.53 13.98; F121 4.44 4.54 13.98; F128 1.95 1.43 13.63; F129 -4.02 3.04 15.73; H145 -5.02 3.04 15.60; O146 0.25 3.04 15.17; C147 1.20 3.04 16.04; O148 2.41 3.04 15.78; H149 0.89 3.04 17.09"}, "run_times": ["search for a molecule's low forms with the learned potential OrbMol-v2, 2 runs (2 to 5 atoms): 11 to 16 s each on 8 vCPUs (AMD EPYC).", "search for the step's paths with the learned potential PET-MAD and D3(BJ) (149 atoms): 4,874 s on 16 vCPUs (AMD EPYC).", "r²SCAN+rVV10 relaxation, with the learned potential PET-MAD choosing the steps, 8 runs (144 to 149 atoms): 34 to 153 s each on 16 vCPUs (AMD EPYC, AMD EPYC 9755, Intel Xeon, Intel Xeon 6975P-C, Intel Xeon Platinum 8259CL).", "r²SCAN+rVV10 single point, with a search for lower electronic states, 13 runs (144 to 149 atoms): 54 to 153 s each on 16 vCPUs (AMD EPYC, AMD EPYC 9755, Intel Xeon 6975P-C).", "r²SCAN+rVV10 relaxation of a molecule in the DFT code, with the learned potential PET-MAD choosing the steps, 3 runs (2 to 5 atoms): 15 to 20 s each on 8 vCPUs (AMD EPYC, AMD EPYC 9755).", "r²SCAN+rVV10 single point of a molecule in the DFT code, with a search for lower electronic states, 5 runs (2 to 5 atoms): 14 to 40 s each on 8 vCPUs (AMD EPYC, AMD EPYC 9755).", "r²SCAN+rVV10 search for saddles and their ends in the DFT code, with the learned potential PET-MAD choosing the steps (149 atoms): 6,862 s on 16 vCPUs (AMD EPYC).", "rev-vdW-DF2 single point of a molecule in the DFT code, with a search for lower electronic states, 4 runs (2 to 5 atoms): 14 to 31 s each on 8 vCPUs (AMD EPYC).", "RPBE single point of a molecule in the DFT code, with a search for lower electronic states, 4 runs (2 to 5 atoms): 8 to 21 s each on 8 vCPUs (AMD EPYC).", "HSE06-D3(BJ) single point of a molecule in the DFT code, with a search for lower electronic states, 4 runs (2 to 5 atoms): 13 to 81 s each on 8 vCPUs (AMD EPYC, Intel Xeon).", "ωB97M-V single point of a molecule in the DFT code, with a search for lower electronic states, 4 runs (2 to 5 atoms): 36 to 93 s each on 8 vCPUs (AMD EPYC).", "rev-vdW-DF2 single point, with a search for lower electronic states, 3 runs (144 to 147 atoms): 40 to 132 s each on 16 vCPUs (AMD EPYC, Intel Xeon).", "RPBE single point, with a search for lower electronic states, 3 runs (144 to 147 atoms): 31 to 95 s each on 16 vCPUs (AMD EPYC, Intel Xeon).", "HSE06-D3(BJ) single point, with a search for lower electronic states (144 atoms): 401 s on 16 vCPUs (Intel Xeon).", "ωB97M-V single point, with a search for lower electronic states (144 atoms): 1,090 s on 16 vCPUs (Intel Xeon).", "rev-vdW-DF2 single points on 4 structures in the DFT code, with a search for lower electronic states (149 atoms): 469 s on 16 vCPUs (AMD EPYC 9755).", "RPBE single points on 4 structures in the DFT code, with a search for lower electronic states (149 atoms): 275 s on 16 vCPUs (AMD EPYC 9755).", "HSE06-D3(BJ) single points on 4 structures in the DFT code, with a search for lower electronic states (149 atoms): 65 s on one H100.", "ωB97M-V single points on 4 structures in the DFT code, with a search for lower electronic states (149 atoms): 161 s on one H100.", "r²SCAN+rVV10 force constants by finite differences in the DFT code, 5 runs (144 to 149 atoms): 1,092 to 1,816 s each on 16 vCPUs (AMD EPYC 9755, Intel Xeon).", "r²SCAN+rVV10 force constants by finite differences in the DFT code, 2 runs (2 to 5 atoms): 41 to 152 s each on 8 vCPUs (AMD EPYC).", "search for bound states with the learned potential PET-MAD and D3(BJ) (149 atoms): 316 s on 16 vCPUs (AMD EPYC).", "HSE06-D3(BJ) single point, with a search for lower electronic states, 2 runs (144 to 147 atoms): 17 to 18 s each on one H100.", "ωB97M-V single point, with a search for lower electronic states (144 atoms): 32 s on one H200.", "search for low forms with the learned potential PET-MAD and D3(BJ) (147 atoms): 1,390 s on 16 vCPUs (AMD EPYC).", "ωB97M-V single point, with a search for lower electronic states (147 atoms): 45 s on one H100.", "r²SCAN+rVV10 relaxation of a molecule in the DFT code, with the learned potential OrbMol-v2 choosing the steps, 2 runs (2 to 5 atoms): 12 to 16 s each on 16 vCPUs (AMD EPYC)."]}